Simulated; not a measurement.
{"formula": "La5MgGa4", "space_group": "P4/mmm", "property": "optical response and colour of a metal", "method": {"name": "r²SCAN", "program": "dft", "known_error": "In our tests on 21 metals, its reflectance near 633 nm missed the measured one by 4 percentage points in the median, but by 19 to 28 in copper, TiN and AuAl₂, and in an earlier test by 38 in VN."}, "notes": ["The spectrum is that of independent particles, without local fields or spin–orbit coupling. The free electrons' damping isn't calculated, but taken as 0.1 eV. The transitions between bands are smeared by 0.1 eV, and their lifetimes, which would smooth peaks and dips, are left out.", "A reflectance is a flat surface's at normal incidence, and the colour is that of its mirror reflection in daylight. They and ε are means over polarisations. The film is free-standing and has that mean ε, and the sunlight is AM1.5G. The sphere is far smaller than the wavelength, and a value for a range is a mean over photon energy. The dip is the lowest clear local minimum from 390 to 750 nm, and its place is only rough.", "r²SCAN misplaces the f levels of La, so the transitions from or to them are unreliable.", "The lowest plasmon is taken as the first energy at which ε₁ rises through zero with an ε₂ under 2, or under 5 if that zero is sharp. The strongest peak of energy loss can lie far higher. Over 8 eV ε₁ often grazes zero, so the plasmon can be many eV wide, and another zero could have counted. Its energy hasn't been tested against measurement."], "structure": {"cell": {"a": 3.782, "c": 19.418}, "sites": [["La", "1a", 0, 0, 0], ["La", "2g", 0, 0, 0.1937], ["La", "2g", 0, 0, 0.3859], ["Mg", "1d", 0.5, 0.5, 0.5], ["Ga", "2h", 0.5, 0.5, 0.0968], ["Ga", "2h", 0.5, 0.5, 0.2944]], "relaxed_in": "r²SCAN", "starting_structure": "a calculated one from the Alexandria database"}, "values": {"unscreened_plasma_energy_of_free_electrons_eV": 2.74, "least_unscreened_plasma_energy_over_polarisations_eV": 2.12, "polarisation_of_plasmon_and_onset": "across c", "lowest_plasmon_eV": 12.24, "interband_onset_eV": null, "reflectance_percent": {"450 nm": 61, "550 nm": 62, "633 nm": 59, "650 nm": 60}, "permittivity_at_633_nm": {"ε1": -3.9, "ε2": 23}, "dip_in_reflectance": {"wavelength_nm": 630, "reflectance_percent": 59}, "interband_ε2": {"0.5 eV": 37, "0.75 eV": 46, "1 eV": 50, "1.25 eV": 52, "1.5 eV": 33, "2 eV": 23, "3 eV": 9.7, "5 eV": 6.4}, "plasmonic_quality_−ε1/ε2_at_633_nm": 0.17, "colour_CIELAB": {"L*": 83, "a*": -4, "b*": 1, "C*": 4}, "sunlight_absorbed_by_an_opaque_piece_percent": 37, "daylight_through_a_10_nm_film_percent": 19, "width_of_hyperbolic_range_eV": 0.0, "absorption_of_a_small_sphere_in_water_um2_per_um3": {"400 to 700 nm": 17, "700 to 1350 nm": 3.8}, "mean_interband_ε2_from_800_to_2500_nm": 45}, "ground_state": {"method": "r²SCAN", "program": "dft", "energy_above_hull_meV_per_atom": 74, "magnetic_order": "none"}, "notes_on_the_results": {"notes": ["The free electrons' plasma energy is 2.74 eV (3.0 across c and 2.1 along c). The plasmon is given for light polarised across c, where the crystal conducts best. That polarisation's ε₁ first rises through zero at 0.41 eV, but with an ε₂ of 58 that is too damped to count as a plasmon. The lowest zero that is sharp, or has little loss, is the plasmon at 12.24 eV.", "Up to 8 eV, the mean ε₂ of the transitions between bands has local peaks of 54 at 1.1 eV and 6.5 at 5.1 eV. For light polarised across c, the ε₂ of the transitions between bands is already over 1 at 0.3 eV, the lowest energy that is looked at, so no onset is given. A clear window, in which it stays under 1 just above the plasmon, is looked for only where the plasmon lies under 5 eV.", "Between 0.5 and 5 eV, a small sphere of it in water absorbs with its most prominent peak at 4.49 eV, where its cross-section for each volume is 93 μm² per μm³ and ε is −2.4 + 4.8i for the polarisation that absorbs most. The sphere's plasmon needs ε₁ near −3.5 and a small ε₂.", "From 0.34 eV to 0.40 eV, ε₁ is negative for one polarisation and positive for another. But to count as hyperbolic it has to be larger in size than ε₂ in both, and no such range is 0.05 eV wide. Within that stretch it comes nearest at 0.36 eV, where ε is −5.6 + 62i across c and 6.2 + 42i along c."]}, "run_times": {"this_property": ["r²SCAN single point with independent-particle optics (10 atoms, 256 k-points, 128-point k-mesh for the optics, 197 bands, k·p interpolation between the k-points): 2.5 min on 4 vCPUs (AMD EPYC)."]}}